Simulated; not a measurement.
{"formula": "NH4VO(PO4)·H2O", "space_group": "P2_1", "property": "spontaneous polarisation and its reversal", "method": {"name": "r²SCAN+U+rVV10 (U = 1 eV on V), by the Berry phase along a path from a relaxed non-polar structure, at 0 K", "program": "The DFT code, with our own scripts for that structure, the path, the branch and the barrier", "known_error": "No measurement tests this route's polarisation. In our only test against measurement of a route that moves protons, the tilting of thiourea's molecules, the polarisation was 1.9 times the measured one, and in ice a route that passes them between molecules gave one opposite to the molecules' own dipoles."}, "notes": ["The polarisation by this route is the change from the reference, a non-polar structure halfway to the reversed crystal, on the one branch that the Berry phase follows over 11 points of a path from there to the crystal, which are interpolated and not relaxed. It is the charge that this route carries, and one that moves other atoms, or turns whole molecules, can give another size or the opposite sign.", "The reference is the top of the path. Another route could be easier.", "References were sought only in the crystal's primitive cell. An antipolar order that needs a larger cell wasn't tried, and could lie far lower, even below the crystal.", "The remaining notes are on the crystal's structure and ground state.", "r²SCAN+U+rVV10 can choose the wrong magnetic order, or give one to a crystal that really has none.", "A U can give moments to a compound with one d electron that really has none, as it does the metal SrVO₃, and VO₂, whose ions really pair."], "caution": "Some of these results are doubtful; see the notes after them.", "values": {"spontaneous_polarisation_μC_per_cm2": null, "switching_barrier_upper_bound_meV_per_atom": 54.1, "polar_well_depth_upper_bound_meV_per_atom": null, "ideal_switching_field_upper_bound_MV_per_cm": null, "polarisation_by_this_route_μC_per_cm2": 22.9, "its_components_along_the_axes_μC_per_cm2": {"b": -22.9}, "quanta_between_branches_μC_per_cm2": {"b": 27.9}, "shifts_along_the_polarisation_Å": {"N": 0.03, "H1": -0.17, "H2": 0.15, "H3": -0.02, "H4": 0.07, "H5": 0.34, "H6": -0.07, "V": 0.45, "P": 0.19, "O1": -0.02, "O2": -0.45, "O3": -0.19, "O4": -0.44, "O5": 0.53, "O6": 0.56}, "reference_band_gap_eV": 1.76, "reference_energy_above_the_crystal_meV_per_atom": null, "reference_structure": {"space_group": "P2_1/m", "cell": {"a": 7.655, "b": 5.067, "c": 8.073, "beta": 116.11}, "sites": [["N", "2e", 0.1775, 0.25, 0.3384], ["H", "2e", 0.0598, 0.25, 0.6597], ["H", "2e", 0.0698, 0.25, 0.3823], ["H", "2e", 0.1183, 0.25, 0.8656], ["H", "2e", 0.3105, 0.25, 0.4504], ["H", "4f", 0.1675, 0.0804, 0.2631], ["V", "2e", 0.6608, 0.25, 0.2558], ["P", "2e", 0.6175, 0.25, 0.8222], ["O", "2e", 0.175, 0.25, 0.7795], ["O", "2e", 0.6179, 0.25, 0.0141], ["O", "2e", 0.8203, 0.25, 0.8362], ["O", "2e", 0.8656, 0.25, 0.4424], ["O", "4f", 0.4958, 0.505, 0.2851]]}}, "structure": {"cell": {"a": 7.666, "b": 4.715, "c": 8.42, "beta": 117.31}, "sites": [["N", "2a", 0.1391, 0, -0.1332], ["H", "2a", 0.0676, 0.0411, 0.419], ["H", "2a", 0.0128, 0.9752, 0.7514], ["H", "2a", 0.1316, 0.18, -0.0665], ["H", "2a", 0.1573, 0.8212, -0.0542], ["H", "2a", 0.243, 0.9339, 0.3807], ["H", "2a", 0.2566, 0.0206, 0.8392], ["V", "2a", 0.3534, 0.4099, 0.5885], ["P", "2a", 0.3867, 0.4648, 0.2198], ["O", "2a", 0.1915, 0.5098, 0.0603], ["O", "2a", 0.1812, 0.1007, 0.4019], ["O", "2a", 0.155, 0.5457, 0.5769], ["O", "2a", 0.3923, 0.5987, 0.396], ["O", "2a", 0.4371, 0.1483, 0.2463], ["O", "2a", 0.4418, 0.133, 0.7852]], "relaxed_in": "r²SCAN+U+rVV10 (U = 1 eV on V)", "starting_structure": "a measured one from the Crystallography Open Database"}, "ground_state": {"method": "r²SCAN+U+rVV10", "program": "dft", "energy_above_hull_meV_per_atom": 19, "magnetic_order": "ferromagnetic", "kind_of_order_is_decided_in_this_method": false}, "notes_on_the_results": {"notes": ["Those differ slightly, which adds to the error of any difference between the runs, and can by itself fail a check.", "The polarisation is given as this route's and not as the crystal's, since another route gives a much larger one, and a strong field might favour that. On this route the covalently bonded groups keep their own atoms, while on that one they exchange atoms.", "Protons move on this route. One that turns the molecules or ions that hold them right over isn't tried, and may be far easier, with a polarisation of another size or the opposite sign.", "Relaxed with its symmetry held, the reference came out 54.1 meV per atom above the crystal. It is given with its own axes, origin and order of sites.", "The shifts of the crystal's sites run from the reference to the crystal, and are measured from the mean of the O atoms. The largest shift in any direction is 1.12 Å, of H.", "The ideal field, which is too unsure to be given as a value, came out as 106 MV/cm, from the path's steepest slope of the energy against the polarisation, with the whole crystal turning over at once. Real crystals switch at far lower fields, by moving the walls between domains, if they don't break down first.", "The path has a gap at every point that was calculated.", "Another reference, in space group P2_1/m, lies 136 meV per atom above the crystal. Its unrelaxed path's barrier is 212 meV per atom. By that route the polarisation would be 78.8 μC/cm² along −b, since other atoms end in other places, and so more or less charge is carried across the crystal.", "With a U this crystal's electrons have several states, which weren't searched again in the reference. That could therefore lie lower, so its energy, the well's depth and the field aren't given as values. Where a reference slides back into the crystal, it is relaxed again from a symmetric filling of the orbitals, which can leave it tens of meV per atom too high.", "References in which each separate covalent group keeps its own atoms were tried too.", "The remaining notes are on the crystal's structure and ground state.", "The crystal's relaxation moved far from the starting structure.", "Its cell's a ends 13% longer than in the measured structure from which it began, which is beyond the usual error.", "The magnetic order is undecided, since the lowest states are too close to rank with confidence."]}, "run_times": {"this_property": ["r²SCAN+U+rVV10 relaxation, 3 runs (30 atoms, spin-polarised): from 18 s (36 k-points, 2 steps) to 74 s (45 k-points, 19 steps) on 16 vCPUs (AMD EPYC), summing to 2.1 min.", "r²SCAN+U+rVV10 relaxation, 3 runs (30 atoms, spin-polarised): from 55 s (36 k-points, 2 steps) to 1.8 min (144 k-points, 2 steps) on 16 vCPUs (Intel Xeon), summing to 3.8 min.", "r²SCAN+U+rVV10 single point with band energies, 3 runs (30 atoms, 144 k-points, spin-polarised): from 44 s (bands at 15 k-points) to 2.8 min (bands at 95 k-points) on 16 vCPUs (Intel Xeon), summing to 5.0 min.", "r²SCAN+U+rVV10 single point with Berry-phase polarisation, 22 runs (30 atoms, spin-polarised): from 68 s (84 k-points) to 2.7 min (112 k-points) on 16 vCPUs, summing to 38 min.", "r²SCAN+U+rVV10 single point with band energies, 2 runs (30 atoms, 144 k-points, spin-polarised): 48 s (bands at 34 k-points) and 56 s (bands at 84 k-points) on 16 vCPUs (AMD EPYC).", "r²SCAN+U+rVV10 single point with Berry-phase polarisation, 3 runs (30 atoms, 84 k-points, spin-polarised): 18 to 24 s each on 16 vCPUs (AMD EPYC), summing to 62 s.", "Together these used 14 vCPU-hours."]}}